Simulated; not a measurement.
{"material": "amorphous Hf₀.₇Ga₀.₃O₁.₈₅ on Si₃Ge", "family": "amorphous insulators on silicon, germanium and other cubic channels", "design": {"channel": "Si3Ge", "host": "Hf", "guest": "Ga", "share": 0.3, "nitrogen": 0}, "what": "one cell of amorphous Hf₀.₇Ga₀.₃O₁.₈₅", "formula": "Ga12Hf28O74", "method": "Quenched from the melt with the learned potential PET-MAD, which also gave the vibrations, and relaxed with its cell in r²SCAN (our DFT code). The gap with vibrations is from one snapshot, so its difference from the gap at rest is noisy. A gap is at Γ. It passes over one filled level for every 20 anions, and up to as many empty ones that are spread over fewer than ten atoms. The optical permittivity is from r²SCAN in VASP.", "check_against_measurements": {"summary": "This method failed its check, against internal photoemission from one group on 12 channels and photoemission from seven groups on silicon. Between channels, a change in the insulator's conduction edge over the channel's valence edge was 0.68 eV off (root mean square), where 0.5 was allowed and predicting no change gives 0.70. A change of insulator was 0.69 eV off for electrons, against 0.64, and 0.87 for holes, against 0.92. Without silica, both were about twice as far off as predicting no change. Against internal photoemission, the conduction edges of insulators other than silica lay 0.5 eV too low on silicon, on average, and 0.5 eV too high on germanium. Barriers for holes were 0.7 eV too high on average, and Al₂O₃'s and HfO₂'s on silicon 0.9 to 2.3 eV too high. Nine of the alloy channels weren't compared, SiGe among them. The channel's gap, which the barrier for electrons subtracts, is unchecked, as are the density, the permittivity and the bonds.", "properties": {}}, "caveats": ["By our own rule, a cell is partly crystallised if its cations' strongest Bragg peak is over half a perfect crystal's. Glassy ones have 0.15 to 0.4 of it, and some lie between.", "The hybrid's gaps of these glasses can miss those of real films by about 2 eV either way. Silica's is 9.9 eV against a measured 8.9 (Afanas'ev and Stesmans, 2000)."], "quench_ps": 14.4, "partly_crystallised": false, "density_g_cm3": 7.348, "optical_permittivity_zz": 3.684, "gap_ev": {"r2scan": 4.225, "hse06": 5.316, "dielectric_dependent_pbe0": 6.269, "dielectric_dependent_pbe0_with_vibrations": 5.921}, "cations": {"Ga": {"anions_around": 4.333, "median_bond_angstrom": 1.874}, "Hf": {"anions_around": 6.143, "median_bond_angstrom": 2.092}}, "largest_force_left_ev_angstrom": 0.03, "structure_from_learned_potential": {"lattice_angstrom": [[11.67, 0.0, 0.0], [0.0, 11.67, 0.0], [0.0, 0.0, 11.67]], "sites_fractional": [["Ga", 0.3374, 0.3902, 0.1265], ["O", 0.4782, 0.7892, 0.5211], ["O", 0.7522, 0.3808, 0.9453], ["O", 0.2988, 0.1497, 0.7036], ["O", 0.487, 0.2636, 0.7296], ["O", 0.9801, 0.4065, 0.8581], ["Ga", 0.9604, 0.3421, 0.2385], ["Ga", 0.0837, 0.7233, 0.9768], ["O", 0.3778, 0.9262, 0.726], ["Hf", 0.0884, 0.7913, 0.3901], ["O", 0.683, 0.4487, 0.7436], ["O", 0.8996, 0.031, 0.1524], ["Hf", 0.4722, 0.4745, 0.3592], ["Hf", 0.4651, 0.0856, 0.7705], ["O", 0.065, 0.8778, 0.0275], ["O", 0.1731, 0.3483, 0.8549], ["O", 0.4128, 0.2527, 0.1536], ["Hf", 0.4514, 0.9001, 0.0648], ["O", 0.0374, 0.2611, 0.6286], ["O", 0.2152, 0.3073, 0.4244], ["Hf", 0.6681, 0.771, 0.6015], ["Ga", 0.8755, 0.2379, 0.6166], ["O", 0.9518, 0.6503, 0.0049], ["O", 0.4285, 0.6541, 0.7654], ["Ga", 0.8321, 0.4031, 0.8091], ["Hf", 0.2796, 0.1465, 0.0767], ["O", 0.62, 0.1743, 0.8634], ["O", 0.7935, 0.6492, 0.6285], ["O", 0.5633, 0.8399, 0.1775], ["O", 0.6111, 0.4473, 0.4554], ["O", 0.5994, 0.4286, 0.2382], ["O", 0.0502, 0.599, 0.7236], ["O", 0.0384, 0.7418, 0.5433], ["O", 0.3578, 0.5154, 0.4879], ["Hf", 0.4486, 0.1347, 0.3088], ["Hf", 0.4486, 0.592, 0.9312], ["O", 0.469, 0.9669, 0.3733], ["O", 0.3154, 0.4641, 0.2678], ["O", 0.1448, 0.6613, 0.1207], ["Hf", 0.184, 0.4686, 0.4057], ["Hf", 0.9503, 0.598, 0.5739], ["O", 0.8779, 0.078, 0.6084], ["Hf", 0.4065, 0.9529, 0.543], ["O", 0.2881, 0.9769, 0.0353], ["O", 0.2332, 0.8832, 0.4495], ["O", 0.2792, 0.0988, 0.248], ["Hf", 0.9944, 0.0606, 0.3068], ["Ga", 0.7815, 0.1628, 0.8988], ["O", 0.193, 0.6518, 0.3485], ["O", 0.4861, 0.2908, 0.3799], ["Ga", 0.1908, 0.8915, 0.1234], ["Hf", 0.3242, 0.3035, 0.7853], ["Hf", 0.5855, 0.3508, 0.8437], ["Hf", 0.9859, 0.582, 0.1539], ["O", 0.5617, 0.337, 0.0195], ["Hf", 0.6713, 0.3061, 0.3652], ["O", 0.2392, 0.3625, 0.6482], ["O", 0.4461, 0.7676, 0.9508], ["Hf", 0.0569, 0.307, 0.9819], ["Hf", 0.7181, 0.4924, 0.5799], ["Ga", 0.4613, 0.8136, 0.7984], ["O", 0.5245, 0.0465, 0.6163], ["Hf", 0.9757, 0.0306, 0.0007], ["O", 0.2656, 0.726, 0.6181], ["O", 0.0305, 0.2072, 0.2374], ["O", 0.6694, 0.889, 0.4599], ["O", 0.9834, 0.4137, 0.0947], ["O", 0.6003, 0.5651, 0.9941], ["O", 0.1009, 0.0969, 0.4444], ["O", 0.4718, 0.0564, 0.1455], ["O", 0.3553, 0.5407, 0.0687], ["O", 0.6052, 0.8239, 0.7428], ["O", 0.9486, 0.9084, 0.4063], ["O", 0.8925, 0.4437, 0.6581], ["O", 0.8317, 0.0974, 0.3572], ["O", 0.0404, 0.8933, 0.7475], ["Hf", 0.0783, 0.4161, 0.7104], ["O", 0.5851, 0.6113, 0.5926], ["O", 0.9201, 0.1987, 0.9756], ["Hf", 0.2984, 0.6448, 0.2108], ["Hf", 0.8136, 0.9728, 0.4836], ["O", 0.1185, 0.1284, 0.0056], ["O", 0.0835, 0.4892, 0.5387], ["O", 0.4289, 0.4369, 0.8513], ["O", 0.0462, 0.4625, 0.2971], ["O", 0.3214, 0.8088, 0.1673], ["O", 0.8431, 0.5308, 0.4474], ["O", 0.1921, 0.7228, 0.8702], ["O", 0.3799, 0.1893, 0.9288], ["O", 0.5053, 0.9989, 0.9277], ["O", 0.6279, 0.1566, 0.2828], ["O", 0.9581, 0.693, 0.2952], ["Ga", 0.2252, 0.0202, 0.3741], ["Hf", 0.4087, 0.643, 0.5928], ["O", 0.3295, 0.1018, 0.4733], ["O", 0.7662, 0.3011, 0.5147], ["O", 0.8091, 0.5494, 0.1835], ["O", 0.814, 0.248, 0.7637], ["Hf", 0.5527, 0.8027, 0.3391], ["O", 0.4514, 0.6494, 0.3071], ["Hf", 0.132, 0.7526, 0.7146], ["Ga", 0.7728, 0.136, 0.2015], ["Hf", 0.1983, 0.2073, 0.5555], ["Ga", 0.8112, 0.6262, 0.3249], ["O", 0.21, 0.3145, 0.0781], ["O", 0.1153, 0.9296, 0.259], ["O", 0.7105, 0.1331, 0.0559], ["O", 0.8599, 0.016, 0.8676], ["Ga", 0.9043, 0.9613, 0.7235], ["O", 0.8024, 0.3019, 0.2374], ["O", 0.8132, 0.8728, 0.6296], ["Hf", 0.5414, 0.1641, 0.0296], ["Hf", 0.6863, 0.455, 0.0887], ["O", 0.6828, 0.6974, 0.3628]]}, "structure_after_r2scan": {"lattice_angstrom": [[11.697, 0.046, -0.192], [0.046, 11.692, -0.048], [-0.192, -0.048, 11.6]], "sites_fractional": [["Ga", 0.3336, 0.3912, 0.1281], ["O", 0.4793, 0.7914, 0.5192], ["O", 0.7503, 0.3832, 0.9452], ["O", 0.2982, 0.1489, 0.702], ["O", 0.482, 0.2651, 0.7311], ["O", 0.9789, 0.4067, 0.86], ["Ga", 0.9591, 0.3459, 0.2389], ["Ga", 0.0821, 0.7199, 0.978], ["O", 0.3842, 0.9245, 0.7242], ["Hf", 0.0897, 0.7926, 0.394], ["O", 0.6796, 0.444, 0.7406], ["O", 0.9021, 0.0289, 0.1485], ["Hf", 0.4718, 0.473, 0.3614], ["Hf", 0.4662, 0.0865, 0.77], ["O", 0.0653, 0.8755, 0.0259], ["O", 0.1683, 0.3366, 0.8555], ["O", 0.4119, 0.2549, 0.1539], ["Hf", 0.4505, 0.9005, 0.0638], ["O", 0.0362, 0.2602, 0.6258], ["O", 0.2152, 0.3099, 0.4248], ["Hf", 0.6711, 0.7724, 0.596], ["Ga", 0.8756, 0.2353, 0.616], ["O", 0.9491, 0.6505, 0.002], ["O", 0.4354, 0.653, 0.7648], ["Ga", 0.8298, 0.4022, 0.8104], ["Hf", 0.2808, 0.1453, 0.0742], ["O", 0.6189, 0.1749, 0.8624], ["O", 0.796, 0.6502, 0.6284], ["O", 0.5644, 0.8407, 0.1785], ["O", 0.6129, 0.446, 0.4561], ["O", 0.5971, 0.4325, 0.2389], ["O", 0.0543, 0.5978, 0.725], ["O", 0.0402, 0.7408, 0.5451], ["O", 0.36, 0.5152, 0.4906], ["Hf", 0.4483, 0.1358, 0.3084], ["Hf", 0.442, 0.5934, 0.9331], ["O", 0.4667, 0.9669, 0.3713], ["O", 0.3122, 0.4655, 0.2695], ["O", 0.141, 0.6599, 0.125], ["Hf", 0.1846, 0.4714, 0.4108], ["Hf", 0.9514, 0.5988, 0.574], ["O", 0.8792, 0.0758, 0.6075], ["Hf", 0.4054, 0.9532, 0.5418], ["O", 0.2864, 0.9745, 0.0331], ["O", 0.2357, 0.8881, 0.4534], ["O", 0.2787, 0.1008, 0.2463], ["Hf", 0.9939, 0.0597, 0.3044], ["Ga", 0.7799, 0.1596, 0.8944], ["O", 0.1959, 0.6547, 0.3531], ["O", 0.4885, 0.2906, 0.38], ["Ga", 0.1929, 0.8915, 0.123], ["Hf", 0.3217, 0.3029, 0.789], ["Hf", 0.5831, 0.3527, 0.8446], ["Hf", 0.9813, 0.5832, 0.1535], ["O", 0.5644, 0.3337, 0.0215], ["Hf", 0.672, 0.3081, 0.3616], ["O", 0.2359, 0.3636, 0.6515], ["O", 0.4516, 0.7688, 0.9492], ["Hf", 0.0535, 0.3045, 0.9836], ["Hf", 0.7196, 0.4952, 0.5815], ["Ga", 0.4717, 0.8131, 0.7978], ["O", 0.5239, 0.0492, 0.6171], ["Hf", 0.9759, 0.0278, 0.9982], ["O", 0.2675, 0.7262, 0.6217], ["O", 0.0244, 0.2086, 0.2398], ["O", 0.6673, 0.896, 0.4569], ["O", 0.9797, 0.4147, 0.0941], ["O", 0.5939, 0.561, 0.9951], ["O", 0.1028, 0.0977, 0.4432], ["O", 0.4658, 0.0581, 0.1433], ["O", 0.3516, 0.5412, 0.0704], ["O", 0.6119, 0.8229, 0.7396], ["O", 0.9512, 0.91, 0.4049], ["O", 0.8909, 0.4452, 0.66], ["O", 0.8314, 0.0975, 0.3531], ["O", 0.0432, 0.8899, 0.7515], ["Hf", 0.0753, 0.4131, 0.7124], ["O", 0.5866, 0.6136, 0.5906], ["O", 0.9182, 0.1963, 0.9746], ["Hf", 0.2963, 0.6447, 0.2141], ["Hf", 0.8146, 0.9731, 0.4788], ["O", 0.1169, 0.1253, 0.0074], ["O", 0.0803, 0.4865, 0.5387], ["O", 0.4249, 0.4372, 0.8545], ["O", 0.0474, 0.4659, 0.2967], ["O", 0.3235, 0.8064, 0.1664], ["O", 0.8435, 0.5288, 0.4466], ["O", 0.1954, 0.7169, 0.8779], ["O", 0.3808, 0.1876, 0.9299], ["O", 0.5077, 0.9991, 0.93], ["O", 0.6261, 0.1608, 0.2722], ["O", 0.9578, 0.6938, 0.2986], ["Ga", 0.2265, 0.0224, 0.3715], ["Hf", 0.412, 0.6463, 0.5918], ["O", 0.3314, 0.1051, 0.4718], ["O", 0.7694, 0.2979, 0.5104], ["O", 0.8065, 0.5538, 0.1838], ["O", 0.8145, 0.2471, 0.7622], ["Hf", 0.551, 0.8037, 0.3393], ["O", 0.4523, 0.649, 0.3103], ["Hf", 0.1365, 0.75, 0.7189], ["Ga", 0.7743, 0.1378, 0.199], ["Hf", 0.1985, 0.2082, 0.5539], ["Ga", 0.8108, 0.6294, 0.3275], ["O", 0.2072, 0.3128, 0.0801], ["O", 0.1186, 0.9306, 0.2586], ["O", 0.7129, 0.1289, 0.0525], ["O", 0.8584, 0.0132, 0.8632], ["Ga", 0.9073, 0.9585, 0.7215], ["O", 0.7998, 0.306, 0.2319], ["O", 0.8178, 0.871, 0.6228], ["Hf", 0.5431, 0.1628, 0.0325], ["Hf", 0.6849, 0.4531, 0.0911], ["O", 0.6855, 0.7013, 0.3748]]}, "run_times": ["r²SCAN and HSE06 on the channel's crystal in our DFT code (8 atoms): 120 s on 16 vCPUs (Intel Xeon).", "melt, quench and vibrations of the glass with PET-MAD, 6 runs (114 atoms): 1,248 to 3,515 s each on 4 vCPUs (AMD EPYC, Intel Xeon).", "r²SCAN relaxation of the glass in our DFT code, 6 runs (114 atoms): 141 to 385 s each on 16 vCPUs (AMD EPYC).", "levels of the glass in our DFT code, once with HSE06 and twice with dielectric-dependent PBE0, 6 runs (114 atoms): 635 to 1,113 s each on 16 vCPUs (AMD EPYC, Intel Xeon).", "melt and quench of the insulator on the channel with PET-MAD, 10 runs (218 atoms): 560 to 1,276 s each on 16 vCPUs (AMD EPYC, Intel Xeon).", "r²SCAN relaxation of the stack in our DFT code, 10 runs (218 atoms): 152 to 430 s each on 16 vCPUs (AMD EPYC, Intel Xeon)."]}